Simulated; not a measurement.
{"series": "Nb in conducting borides, oxides and phosphides, on a metal's site", "what_changes": "the host", "about": "These values are gathered from the members' own records, and the series may have further members that aren't given here. A pair of members is compared in the methods that have both. The methods disagree on it if two put it in opposite orders, each by more than any stated margin, and it's otherwise too close to tell if one is within that margin. Signs are counted likewise. A percentage is null where the mean size is within the margin. Agreement between methods doesn't show that they're right.", "quantities": [{"quantity": "the solution energy from the guest's element, with the replaced atom going to its own pure element, in eV", "methods_and_checks": [{"for": ["TiB₂ (Ti site)", "ZrB₂ (Zr site)", "MoP (Mo site)", "HfB₂ (Hf site)", "TaB₂ (Ta site)"], "about": "Calculated in the DFT code at 0 K, at r²SCAN's structures, which began from a learned potential's search. The other methods are single points. These solution energies haven't been checked against measurements."}, {"for": ["RuO₂ (Ru site)"], "about": "The other methods are single points. These solution energies haven't been checked against measurements."}], "members": [{"member": "TiB₂ (Ti site)", "note": "Its own record lists a doubt.", "r²SCAN": 0.84, "PBEsol": 0.76, "RPBE": 0.7, "optB86b-vdW": 0.81}, {"member": "ZrB₂ (Zr site)", "note": "Its own record lists a doubt.", "r²SCAN": 0.9, "PBEsol": 0.84, "RPBE": 0.81, "optB86b-vdW": 0.89}, {"member": "MoP (Mo site)", "r²SCAN": -0.62, "PBEsol": -0.56, "RPBE": -0.58, "optB86b-vdW": -0.59}, {"member": "RuO₂ (Ru site)"}, {"member": "HfB₂ (Hf site)", "note": "Its own record lists a doubt.", "r²SCAN": 0.89, "PBEsol": 0.83, "RPBE": 0.76, "optB86b-vdW": 0.85}, {"member": "TaB₂ (Ta site)", "note": "Its own record lists a doubt.", "r²SCAN": -0.27, "PBEsol": -0.26, "RPBE": -0.3, "optB86b-vdW": -0.28}]}, {"quantity": "the migration barrier of the guest and a vacancy as a pair, along the easiest direction, in eV", "methods_and_checks": [{"for": ["TiB₂ (Ti site)", "ZrB₂ (Zr site)", "MoP (Mo site)", "HfB₂ (Hf site)", "TaB₂ (Ta site)"], "about": "Calculated in the DFT code at 0 K, at r²SCAN's structures, which began from a learned potential's search. The other methods are single points. In compounds, activation energies were on average 51% off the measured ones, and 9 of 10 were too high. That misses our mark for the values."}, {"for": ["RuO₂ (Ru site)"], "about": "The other methods are single points. In compounds, activation energies were on average 51% off the measured ones, and 9 of 10 were too high. That misses our mark for the values."}], "members": [{"member": "TiB₂ (Ti site)", "note": "Its own record lists a doubt.", "r²SCAN": 7.35, "PBEsol": 7.49, "RPBE": 7.06, "optB86b-vdW": 7.2}, {"member": "ZrB₂ (Zr site)", "note": "Its own record lists a doubt.", "r²SCAN": 6.67, "PBEsol": 6.89, "RPBE": 6.51, "optB86b-vdW": 6.65}, {"member": "MoP (Mo site)", "note": "Its own record lists a doubt.", "r²SCAN": 4.05, "PBEsol": 4.2, "RPBE": 3.89, "optB86b-vdW": 4.03}, {"member": "RuO₂ (Ru site)"}, {"member": "HfB₂ (Hf site)", "note": "Its own record lists a doubt.", "r²SCAN": 7.05, "PBEsol": 7.24, "RPBE": 6.79, "optB86b-vdW": 6.96}, {"member": "TaB₂ (Ta site)", "note": "Its own record lists a doubt.", "r²SCAN": 6.14, "PBEsol": 6.43, "RPBE": 5.93, "optB86b-vdW": 6.09}]}, {"quantity": "the activation energy at a fixed concentration of vacancies, in eV", "methods_and_checks": [{"for": ["TiB₂ (Ti site)", "ZrB₂ (Zr site)", "MoP (Mo site)", "HfB₂ (Hf site)", "TaB₂ (Ta site)"], "about": "Calculated in the DFT code at 0 K, at r²SCAN's structures, which began from a learned potential's search. The other methods are single points. In compounds, activation energies were on average 51% off the measured ones, and 9 of 10 were too high. That misses our mark for the values."}, {"for": ["RuO₂ (Ru site)"], "about": "The other methods are single points. In compounds, activation energies were on average 51% off the measured ones, and 9 of 10 were too high. That misses our mark for the values."}], "members": [{"member": "TiB₂ (Ti site)", "note": "Its own record lists a doubt.", "r²SCAN": 7.07, "PBEsol": 7.22, "RPBE": 6.81, "optB86b-vdW": 6.94}, {"member": "ZrB₂ (Zr site)", "note": "Its own record lists a doubt.", "r²SCAN": 6.34, "PBEsol": 6.55, "RPBE": 6.18, "optB86b-vdW": 6.31}, {"member": "MoP (Mo site)", "note": "Its own record lists a doubt.", "r²SCAN": 4.04, "PBEsol": 4.19, "RPBE": 3.89, "optB86b-vdW": 4.03}, {"member": "RuO₂ (Ru site)"}, {"member": "HfB₂ (Hf site)", "note": "Its own record lists a doubt.", "r²SCAN": 6.74, "PBEsol": 6.92, "RPBE": 6.49, "optB86b-vdW": 6.66}, {"member": "TaB₂ (Ta site)", "note": "Its own record lists a doubt.", "r²SCAN": 6.15, "PBEsol": 6.44, "RPBE": 5.93, "optB86b-vdW": 6.1}]}, {"quantity": "the binding energy of the lowest pair of the guest and a vacancy, positive where they attract, in eV", "methods_and_checks": [{"for": ["TiB₂ (Ti site)", "ZrB₂ (Zr site)", "MoP (Mo site)", "HfB₂ (Hf site)", "TaB₂ (Ta site)"], "about": "Calculated in the DFT code at 0 K, at r²SCAN's structures, which began from a learned potential's search. The other methods are single points. In compounds, activation energies were on average 51% off the measured ones, and 9 of 10 were too high. That misses our mark for the values."}, {"for": ["RuO₂ (Ru site)"], "about": "The other methods are single points. In compounds, activation energies were on average 51% off the measured ones, and 9 of 10 were too high. That misses our mark for the values."}], "members": [{"member": "TiB₂ (Ti site)", "note": "Its own record lists a doubt.", "r²SCAN": 0.28, "PBEsol": 0.26, "RPBE": 0.25, "optB86b-vdW": 0.26}, {"member": "ZrB₂ (Zr site)", "note": "Its own record lists a doubt.", "r²SCAN": 0.34, "PBEsol": 0.34, "RPBE": 0.33, "optB86b-vdW": 0.34}, {"member": "MoP (Mo site)", "note": "Its own record lists a doubt.", "r²SCAN": 0.01, "PBEsol": 0.01, "RPBE": 0.01, "optB86b-vdW": 0.01}, {"member": "RuO₂ (Ru site)"}, {"member": "HfB₂ (Hf site)", "note": "Its own record lists a doubt.", "r²SCAN": 0.31, "PBEsol": 0.32, "RPBE": 0.3, "optB86b-vdW": 0.31}, {"member": "TaB₂ (Ta site)", "note": "Its own record lists a doubt.", "r²SCAN": -0.01, "PBEsol": -0.01, "RPBE": -0.01, "optB86b-vdW": -0.01}]}]}